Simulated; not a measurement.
{"formula": "C7H7MgNO6", "space_group": "C2/c", "property": "band gap under pressure", "method": {"name": "r²SCAN+rVV10, from cells of slightly less and more volume with the shape and atoms relaxed, at 0 K", "program": "dft", "known_error": "In our tests of r²SCAN on nine mostly stiff crystals without moments, the gap's dE/d ln V was on average 1.0 eV from the measured one and its dE/dP 7 meV per GPa, though a soft crystal's error per GPa can be many times that."}, "notes": ["Its molecules, chains or layers are only weakly bound to one another, so the modulus, and any slope per GPa, is rough.", "The remaining notes are on the crystal's structure and ground state.", "The gap in r²SCAN+rVV10 is typically 20 to 30% too narrow, by our tests."], "values": {"gap_slope_with_pressure_meV_per_GPa": -52.6, "gap_slope_with_log_volume_eV": 1.2, "least_direct_gap_slope_with_log_volume_eV": 1.24, "hydrostatic_bulk_modulus_GPa": 22.7}, "structure": {"cell": {"a": 9.878, "b": 12.023, "c": 7.066, "beta": 107.09}, "sites": [["N", "4e", 0, 0.1515, 0.25], ["H", "4e", 0, 0.8289, 0.25], ["H", "8f", 0.0757, 0.3992, 0.6255], ["H", "8f", 0.1184, 0.2743, 0.61], ["H", "8f", 0.1974, 0.1419, 0.2089], ["Mg", "4e", 0, 0.3415, 0.25], ["C", "4e", 0, 0.9191, 0.25], ["C", "8f", 0.1111, 0.0937, 0.2314], ["C", "8f", 0.1183, 0.0219, 0.7381], ["C", "8f", 0.2487, 0.4211, 0.2673], ["O", "8f", 0.047, 0.3308, 0.5479], ["O", "8f", 0.139, 0.4788, 0.2522], ["O", "8f", 0.2459, 0.317, 0.2851]], "relaxed_in": "r²SCAN+rVV10", "starting_structure": "a measured one from the Crystallography Open Database"}, "ground_state": {"method": "r²SCAN+rVV10", "program": "dft", "energy_above_hull_meV_per_atom": 145, "band_gap_eV": 3.79, "magnetic_order": "none"}, "notes_on_the_results": {"notes": ["With 2% less and more volume (steps of 0.02 in ln V), and the shape and atoms relaxed, the pressure changes by +0.50 and −0.41 GPa, which is a bulk modulus of 22.7 GPa. Each 1% of volume changes a by 0.10%, b by 0.03% and c by 0.89%, and the angles too.", "The r²SCAN+rVV10 gap changes by −24 meV when squeezed and by +23 meV when stretched, so dE/d ln V is 1.20 eV and dE/dP is −52.6 meV per GPa.", "The least direct gap changes by −25 meV when squeezed and by +25 meV when stretched, so its dE/d ln V is 1.24 eV and its dE/dP is −54.7 meV per GPa."]}, "run_times": {"this_property": ["r²SCAN+rVV10 relaxation in a fixed cell, 7 runs (44 atoms, 96 k-points): from 15 s (1 step) to 40 s (7 steps) on 16 vCPUs (AMD EPYC), summing to 3.6 min.", "r²SCAN+rVV10 single point with band energies, 3 runs (44 atoms, 24 k-points, bands at 36 k-points): 10 to 14 s each on 16 vCPUs (AMD EPYC), summing to 34 s.", "Together these used 66 vCPU-minutes."]}}